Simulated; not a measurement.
{"film": "amorphous InGaZnO₄ of low density (4.75 g/cm³)", "defect": "one added H", "method": "Plane-wave PAW DFT in VASP 6.6.1, with the potentials In_d, Ga_d_GW, Zn, O and H, at 450 eV, in a periodic amorphous cell of about 72 metal atoms, made self-consistent at the one k-point (¼, ¼, ¼). Each run begins with a rough one in PBEsol, which in a charged cell gives a BRMIX warning, as it starts from neutral atoms. Every run is a single point at a structure that r²SCAN relaxed in our DFT code, in a cell that a learned potential had quenched. A defect's structure is a minimum from a search about one site. It needn't be the lowest there, nor its charge the stable one. The cell has one defect for about 100 O, and a uniform background cancels any charge. Its O are matched to the perfect film's by the least movement, which also names any vacant site, and a distance from the defect is from the nearest of that site and its H. r²SCAN and LAK are meta-GGAs, and HSE06 is a screened hybrid. A quadrupole coupling, as NMR sees it, is C_Q = eQV_zz/h, where V_zz is the largest principal value in size of the electric field gradient at the nucleus, with the atoms at rest and no spin. η is that tensor's asymmetry, from 0 to 1, and near 1 the sign of C_Q means little. Q is 2.85783 for ²H, −25.58 for ¹⁷O, 772 for ¹¹⁵In, 107 for ⁷¹Ga and 122 for ⁶⁷Zn, in mb (Pyykkö, Mol. Phys. 116, 1328, 2018), the last good to 8%. The cores are frozen, so their polarisation is left out. The atoms described are any H, any hydroxyl's O, the nearest metal to any H on metal and, where electrons are trapped, the nearby metal or pair of metals whose spheres gain most s electrons in r²SCAN. Beside an H, those must also match the metals that hold the electrons in our DFT code. If that leaves no O or no metal, the most changed one is added, which is that within 4 Å whose 1s level the defect moves most, up or down. In, Ga and Zn count as bonded to O within 2.65, 2.35 and 2.5 Å, and to H within 2.45, 2.2 and 2.25, and H to O within 1.3.", "film's_making": "The film is modelled by 8 cubic, periodic and stoichiometric cells of 168 atoms, with no surface and no hydrogen of their own. A learned potential cooled each from a melt, at 10 K/ps from 1,900 to 700 K, in a swollen box that it then released, which left it less dense, with wider voids. r²SCAN relaxed the cells to zero pressure, though a cube keeps a shear stress of about 1 GPa, and aged them: it put a vacancy (neutral, and +2) or a proton at each O, or a hydride beside each metal atom, relaxed, undid that and relaxed again, and kept any form that was over 0.04 eV lower with no O–O or metal–metal bond. A wider search can still find lower ones. A sputtered or ALD film isn't made so, and its structure may differ.", "known_errors": "Against PySCF's r²SCAN with all electrons in 11 small molecules, the gradients at In, Ga and Zn were on average 10 to 12% too small with the usual potentials, and 2 to 4% with semicore ones, which free the next s and p shells. With either they were about 4% too small at O, and 3% too large at H. In four cells of amorphous InGaZnO₄, semicore potentials raised In's by 10%, Ga's by 9% and Zn's by 4%. No value here is corrected for that. In five defects' cells with the usual potentials, a cutoff of 600 eV or four k-points moved an element's in r²SCAN by under 1% on average. No larger cell was tried, and no second code has repeated a film.", "lab_check": "Against seven measured couplings of Zn, Ga and O in crystalline oxides and hydroxides, r²SCAN's median miss was 20%, which misses our bar of 15%, LAK's 20% and HSE06's 18%. r²SCAN's were 20 to 26% too small at three Ga, 43% at the one Zn, and up to 17% too large at three O. With semicore potentials, which we tried afterwards, its median miss was 18%. We found none at In or H, or in a film.", "series": "Quadrupole couplings: added H atoms in amorphous InGaZnO₄ of low density (4.75 g/cm³)", "cell": {"name": "cell 1, site 100", "atoms_with_no_defect": "In24 Ga24 Zn24 O96", "side_Å": 13.92, "film's_density_g/cm³": 4.75}, "charge": "−1", "hydrogen_is": "H on metal", "atoms_within_4_Å_of_the_defect_or_described_below,_by_their_numbers_in_this_cell,_xyz_in_Å": "H 168: 0.00 0.00 0.00; Zn 53: 0.91 1.29 0.43; In 0: 0.77 -1.97 -0.09; Zn 63: -1.92 0.88 0.29; O 160: -1.12 -1.95 -1.05; O 79: 0.99 -1.47 1.91; O 99: -1.74 1.07 -1.64; O 93: -0.55 2.56 0.67; O 117: 1.86 -1.28 -1.74; O 96: -1.78 0.61 2.21; Ga 35: -1.81 -0.67 -2.25; O 165: 2.63 1.40 -0.51; O 100: 1.98 1.19 2.08; In 4: -0.65 -0.84 3.06; Ga 40: 3.21 -0.30 -0.98; Ga 26: 2.66 -0.58 2.20; O 90: 3.31 -1.43 0.58; Zn 70: 1.20 -0.84 -3.45; O 73: -0.77 -0.70 -3.76; O 83: -3.88 0.56 0.15", "about_this_form": ["This form came from a search for H on metal, which usually isn't the lowest at this charge: in r²SCAN a hydroxyl beside a metal–metal bond is often lower."], "nuclei": [{"nucleus": "²H of atom 168", "is": "an H on metal", "neighbours_(and_how_many_O_each_metal_has)": "Zn at 1.64 Å (3 O), In at 2.12 Å (4 O), Zn at 2.13 Å (4 O); nearest O at 2.48 and 2.61 Å", "C_Q_MHz": {"r²SCAN": 0.05, "LAK": 0.051, "HSE06": 0.051}, "η": {"r²SCAN": 0.58, "LAK": 0.61, "HSE06": 0.6}}, {"nucleus": "¹⁷O of atom 79", "is": "the most changed O within 4 Å", "neighbours_(and_how_many_O_each_metal_has)": "Ga at 1.92 Å (5 O), In at 2.08 Å (4 O), In at 2.10 Å (4 O)", "from_the_defect_Å": 2.61, "in_the_perfect_film": "Ga at 2.03 Å (5 O), In at 2.09 Å (5 O), In at 2.16 Å (4 O), Zn at 2.21 Å (4 O)", "moved_from_there_Å": 0.95, "in_the_perfect_film_in_r²SCAN": {"C_Q_MHz": -1.52, "η": 0.84}, "C_Q_MHz": {"r²SCAN": 5.12, "LAK": 4.8, "HSE06": 5.31}, "η": {"r²SCAN": 0.12, "LAK": 0.1, "HSE06": 0.14}}, {"nucleus": "⁶⁷Zn of atom 53", "is": "the nearest metal to an H on metal", "neighbours": "O at 1.94, 1.96 and 1.98 Å; H at 1.64 Å; nearest metal Zn at 2.85 Å", "from_the_defect_Å": 1.64, "in_the_perfect_film": "O at 1.89, 1.94, 1.95 and 2.21 Å; nearest metal Ga at 2.89 Å", "moved_from_there_Å": 0.19, "in_the_perfect_film_in_r²SCAN": {"C_Q_MHz": 27.7, "η": 0.94}, "C_Q_MHz": {"r²SCAN": 17.6, "LAK": 17.9, "HSE06": 18.2}, "η": {"r²SCAN": 0.85, "LAK": 0.82, "HSE06": 0.86}}], "other_atoms_within_4_Å": {"columns": "the atom (and its neighbours), its distance from the defect in Å, C_Q in MHz in the perfect film in r²SCAN, the same here in r²SCAN, LAK and HSE06, and η here in r²SCAN", "rows": ["In 0 (4 O and 1 H, was 5 O) 2.12 -137 -160 -160 -169 0.85", "Zn 63 (4 O and 1 H, was 4 O) 2.13 48.1 41.7 42.5 42.1 0.52", "O 160 (InGa2) 2.49 5.03 4.91 4.47 5.16 0.23", "O 99 (GaZn2) 2.62 5.17 5.72 5.38 5.85 0.77", "O 93 (InGaZn2) 2.70 3.28 2.91 2.71 3.07 0.35", "O 117 (InGaZn) 2.85 5.02 5.19 4.76 5.39 0.11", "O 96 (In2Zn) 2.90 -5.01 -5.49 -5.17 -5.78 0.80", "Ga 35 (4 O) 2.96 -15.0 -15.8 -15.7 -16.4 0.82", "O 165 (InGaZn) 3.02 4.14 4.03 3.83 4.13 0.33", "O 100 (InGaZn2) 3.11 -3.10 -2.92 -2.87 -2.98 0.67", "In 4 (4 O) 3.24 -360 -324 -320 -348 0.48", "Ga 40 (4 O) 3.36 27.2 23.8 23.9 24.7 0.92", "Ga 26 (5 O) 3.50 6.1 4.7 4.7 4.8 0.47", "O 90 (Ga3, was InGa3) 3.65 3.50 4.93 4.72 5.04 0.30", "Zn 70 (4 O) 3.75 26.1 26.1 26.6 26.6 0.78", "O 73 (Ga2Zn) 3.90 4.86 4.88 4.53 5.03 0.31", "O 83 (InZn3) 3.92 2.05 2.28 2.09 2.40 0.56"]}, "run_times": ["r²SCAN ground state, with core levels and field gradients, in VASP, 2 runs (168 to 169 atoms): 685 to 799 s each on 16 vCPUs (AMD EPYC).", "LAK ground state, with core levels and field gradients, in VASP (169 atoms): 689 s on 16 vCPUs (Intel Xeon).", "HSE06 ground state, with core levels and field gradients, in VASP (169 atoms): 4,107 s on 16 vCPUs (AMD EPYC)."]}